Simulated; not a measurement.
{"formula": "AgCrF6", "space_group": "P-1", "property": "effective masses", "method": {"name": "r²SCAN+U without spin–orbit coupling or phonons, as the bare bands' conductivity masses, averaged over each edge's carriers at 300 K", "program": "The DFT code and BoltzTraP2 26.3.1"}, "notes": ["A carrier's mass is the harmonic mean over directions.", "The distance to the next band is the least at one k-point, among the states within 0.1 eV of the edge.", "A density-of-states mass is that of one band with both spins which would hold as many carriers.", "The moments are held in their order, which a real crystal may have lost at 300 K. Another order, even of nearly the same energy, can halve or double a heavy mass.", "These masses can depend strongly on the U, and with the same U two codes differed by a quarter in one of our tests. Real carriers in such a crystal may hop as small polarons, which are left out.", "Coordinates of k are in the reciprocal axes of the conventional cell.", "The remaining notes are on the crystal's structure and ground state.", "r²SCAN+U can choose the wrong magnetic order, or give one to a crystal that really has none."], "caution": "Some of these results are doubtful; see the notes after them.", "values": {"electron_mass_mₑ": 5.7, "electron_masses_by_direction_mₑ": {"at 42° from a": 2.8, "at 22° from the normal to the ac plane": 8.2, "at 42° from the normal to the bc plane": 24}, "electron_density_of_states_mass_mₑ": 7.4, "effective_density_of_conduction_states_at_300_K_per_cm3": 5e+20, "conduction_bottom_at": "near k = (0.18, 0.36, −0.27)", "distance_to_the_next_conduction_band_of_its_spin_eV": 0.25, "distance_to_the_conduction_bottom_of_the_other_spin_eV": 1.8, "hole_mass_mₑ": 5.9, "hole_masses_by_direction_mₑ": {"at 5° from the normal to the ac plane": 4.3, "at 7° from a": 6.4, "at 6° from c": 8.6}, "hole_density_of_states_mass_mₑ": 5.6, "effective_density_of_valence_states_at_300_K_per_cm3": 3.3e+20, "valence_top_at": "near k = (0.6, 0.56, 0.34)", "distance_to_the_next_valence_band_of_its_spin_eV": 0.18, "distance_to_the_valence_top_of_the_other_spin_eV": 0.4}, "structure": {"cell": {"a": 4.903, "b": 5.095, "c": 5.399, "alpha": 64.86, "beta": 88.52, "gamma": 60.37}, "sites": [["Ag", "1a", 0, 0, 0], ["Cr", "1f", 0.5, 0, 0.5], ["F", "2i", 0.1278, 0.1432, 0.2808], ["F", "2i", 0.2645, 0.1644, 0.7346], ["F", "2i", 0.4522, 0.4058, 0.287]], "relaxed_in": "r²SCAN+U (U = 1 eV on Cr)", "starting_structure": "a calculated one, made by putting other elements into a structure from the Materials Project or the Crystallography Open Database and relaxing it with the learned potential PET-OMat"}, "ground_state": {"method": "r²SCAN+U", "program": "dft", "energy_above_hull_meV_per_atom": 0, "magnetic_order": "ferrimagnetic"}, "notes_on_the_results": {"notes": ["HSE06 puts the conduction bottom at zone-boundary point k = (0, 0.5, 0), so the electrons' masses may differ from these.", "The gap of these bands, 0.71 eV, is well under HSE06's, 2.46, but HSE06 can overstate the gaps of such compounds, so either may be the nearer.", "The remaining notes are on the crystal's structure and ground state.", "The crystal has moments on Ag, which has no U, and in our tests on such compounds the gap in r²SCAN+U was typically a third of HSE06's."], "on_the_method": {"known_error": "We have no test on magnets or on bands as narrow as its electrons' and holes', whose masses depend strongly on the functional and the U, and whose real carriers often hop as small polarons."}}, "run_times": {"this_property": ["r²SCAN+U single point with band energies, 6 runs (8 atoms, 384 k-points, spin-polarised): from 11 s to 21 s (both of those: bands at 320 k-points) on 16 vCPUs (AMD EPYC), summing to 93 s.", "BoltzTraP2, band interpolation and Boltzmann transport (8 atoms, 6 bands, 571 irreducible k-points): 20 s on 4 vCPUs (Intel Xeon).", "Together these used 26 vCPU-minutes."]}}